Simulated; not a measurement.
{"film": "amorphous In–Zn oxide (In:Zn = 5:1)", "defect": "one H in an oxygen vacancy", "series": "Single H atoms in oxygen vacancies in amorphous In–Zn oxide (In:Zn = 5:1), from site to site", "method": "Plane-wave PAW DFT in our DFT code, at the one k-point (¼, ¼, ¼) and at the film's own fixed lattice. r²SCAN found the structures, with the middle of a smooth cutoff at 330 eV in the searches and then at 540 eV. HSE06, DD-PBE0 and HISS are single points at those structures, at 510 eV. DD-PBE0 has 1/ε∞ = 0.244 of exact exchange, by the film's calculated ε∞, and HISS is a double range-separated hybrid. An even number of electrons was relaxed without spin, and then tested for a lower magnetic state in r²SCAN, but in the hybrids only at saddles with a narrow gap. \"HSE06, relaxed\" is no single point, but has each structure converged again in HSE06. At each charge DFT relaxed starting structures about the site, and for a full shell that stayed there a learned potential proposed more. The lowest form at the site was taken, which needn't be the lowest in the cell. Where hops were searched, it then settled, step by step, into any lower minimum that it reaches with its electrons kept, either over less than 0.2 eV or, if that minimum is no hop away, by a way no higher than its lowest hop. Values are for the settled form unless they say otherwise. Only forms with the H on metal were searched, and a hydroxyl beside trapped electrons may lie lower. Further electrons count as the defect's if a metal within 4.2 Å of the H has a good share of them, so their trap may be a new bond beside it. Some starts at −1 moved metals or an O by 1 to 3 Å to make room for one, and how fast such a form arises is unknown. The learned potential followed up only the first round of those starts, and only where that gave a new or lower form. A formation energy has the Fermi level at the conduction edge, counts O from ½O₂ and H from ½H₂ at rest, and has Kumagai and Oba's correction for a charge's images. A level (q/q′) is the Fermi level at which those charges tie. Levels are counted from the same method's conduction edge in the perfect cell, with its atoms at rest, so a negative one is in the gap and a positive one in the band. That edge is at Γ, from a 2×2×2 mesh. Electrons that spread over more than a quarter of the atoms are the band's, and give no value. Atoms' shares and charges, lengths and harmonic wavenumbers are r²SCAN's. A free energy adds the ideal gas and three modes for each atom that comes or goes, and no other change in the film's vibrations or edges. To see whether the glass itself had relaxed, each full shell's form was undone, with any missing O put back in the best of up to 25 holes. A form one hop away wasn't, and may include such a gain. It's the end of one of the lowest few hops, and others may end lower. In, Ga and Zn count as bonded to O within 2.65, 2.35 and 2.5 Å, and to H within 2.45, 2.2 and 2.25. A bond to O is broken or made if it passes that by 0.15 Å on both sides. Coordinates are in Å from the O, the vacant site, the H or the middle of two H.", "film's_making": "The film is modelled by 7 cubic, periodic and stoichiometric cells of 174 atoms, with no surface and no hydrogen of their own. A learned potential cooled each from a melt, at 30 K/ps from 1,900 to 700 K, at no pressure. Most compositions were cooled more slowly, but those like this one then tend to crystallise. 1 more of this film's cells was dropped for beginning to crystallise. r²SCAN relaxed the cells to zero pressure, though a cube keeps a shear stress of about 1 GPa, and aged them: it put a vacancy (neutral, and +2) or a proton at each O, or a hydride beside each metal atom, relaxed, undid that and relaxed again, and kept any form that was over 0.04 eV lower with no O–O or metal–metal bond. A wider search can still find lower ones. A sputtered or ALD film isn't made so, and its structure may differ.", "known_errors": "At 34 sites r²SCAN's search was repeated with twice the effort and another seed. Of their 60 forms, 49 kept their energy within 0.05 eV. Seven came out lower, by up to 0.4 eV (about 30% of r²SCAN's gap), and four higher, by up to 0.75. Forms in five compositions were relaxed again in cells eight times as large, in r²SCAN at the lower cutoff and with no new search. Some bare vacancies then gave their electrons to the band, and fell by 0.4 to 1.5 eV (30% of r²SCAN's gap or more), so the small cell can hold forms that a film wouldn't. They were all three neutral ones whose filled level lay within 0.3 eV of the conduction edge, three of 13 from there to 0.7, and seven of nine at +1 within 0.6, but none of 13 deeper forms. With electrons kept at the defect, 39 levels moved by 0.05 eV (root mean square; 4% of that gap), and 81 formation energies by 0.06, but 20 others, in which more than five atoms move over 0.5 Å, by 0.18 (15%). At the same structures, 16 r²SCAN levels differed in VASP by 0.04 eV, and 40 formation energies by 0.07 (root mean squares; 3 and 5% of the gap). From each method's conduction edge, 29 levels lay on average 0.57 eV higher in r²SCAN than in the RPA with G₀W₀'s edge, and 0.40 higher in HSE06 (19 and 14% of G₀W₀'s gap). DD-PBE0's and HISS's differed from the RPA's by 2 and 5% of it (root mean squares), though their gaps are 17% wider. Those tests were made before starts that rearrange the film were added at −1. With about twice the starts, that form's energy then stayed within 0.05 eV at 11 of 16 sites, fell at two, by up to 0.7 eV (about half of r²SCAN's gap), and rose at three, by up to 0.5. In cells eight times as large, 20 forms with two electrons trapped beside one H were relaxed again too. Five of the nine whose filled level lay over r²SCAN's conduction edge or within 0.3 eV of it gave them to the band, but none of 11 deeper ones. With their electrons kept, their levels moved by 0.05 eV (root mean square; 3% of r²SCAN's gap). ", "lab_check": "We found no measured thermodynamic level or formation energy of this defect in an amorphous film, so those and their trends with composition are unchecked. In crystalline ZnO, r²SCAN makes H on an O site a shallow donor, as is observed. Five of hydrogen's harmonic wavenumbers in crystalline ZnO and In₂O₃ were 5.3% from measured ones in r²SCAN (root mean square, with the stretches' anharmonicity taken out), which just misses our bar of 5%. This defect's two were 8% low and 5% high. HSE06's gap of amorphous InGaZnO₄ is 21% under measured ones, and DD-PBE0's and HISS's are 8 to 9% over.", "cell": {"atoms": "In60 Zn12 O102", "side_Å": 13.31, "film's_density_g/cm³": 6.63}, "site": "cell 2, site 81 (In3), an O that was chosen at random, apart from its cell's others", "that_O_in_the_perfect_film": {"its_metals_(and_how_many_O_each_has)": "In at 2.09 Å (5 O), In at 2.10 Å (5 O), In at 2.16 Å (6 O)", "Bader_charge_e": -1.29, "electron's_potential_energy_over_the_mean_at_O_eV": -0.1, "atoms_within_3.5_Å_xyz": "O 0.00 0.00 0.00; In 1.32 -1.09 -1.20; In -0.67 -0.59 1.90; In 1.45 1.37 0.82; In -0.83 2.28 -1.10; O -0.54 2.41 1.05; O 2.86 -0.13 -0.12; O 0.97 0.55 2.73; O -2.46 -1.37 1.04; O 0.45 -0.40 -2.94; O 1.39 2.54 -1.12; O -2.33 0.96 -1.94; In -3.12 -0.70 -0.78; O 1.06 -3.11 -0.64; O -1.85 -1.89 -2.10"}, "cell's_gap_eV": {"r²SCAN": 0.89, "HSE06": 1.91, "DD-PBE0": 2.54, "HISS": 2.81, "HSE06, relaxed": 1.98}, "calculated_static_permittivity_in_the_correction": 15.4, "charges": [{"charge": "+1", "starting_structures": "28", "hydrogen_is": "H on metal", "hydrogen": [{"nearest_O_Å": 2.387, "its_metals": "In at 1.89 Å (5 O), In at 1.98 Å (5 O), In at 2.00 Å (5 O)", "Bader_charge_e": -0.48}], "has_settled_at_another_O_site": {"its_metals_(and_how_many_O_each_has)": "In at 2.17 Å (6 O), In at 2.17 Å (5 O), In at 2.26 Å (6 O), In at 2.29 Å (6 O)", "Bader_charge_e": -1.29, "electron's_potential_energy_over_the_mean_at_O_eV": 0.08}, "from_the_chosen_site_Å": 1.86, "film's_change": {"furthest_move": "O by 2.20 Å", "move_over_0.5_Å": "6 O", "bonds_broken": "4 In–O", "bonds_made": "5 In–O"}, "atoms_within_3.5_Å_xyz": "H 0.00 0.00 0.00; In -1.31 0.93 0.99; In 0.33 0.35 -1.92; In 0.04 -1.92 0.56; O -0.87 2.05 -0.87; O 0.28 -1.76 -1.58; O -1.28 -0.97 1.95; O 2.05 1.25 -1.00; O 1.88 -1.24 1.40; O 0.28 2.18 1.80; In 0.95 2.84 -0.10; O -3.20 0.24 0.23; In 3.30 0.26 0.52; O -1.98 -2.76 -0.06", "H's_wavenumbers_cm⁻¹": [1475, 1292, 629], "formation_energy_eV": {"r²SCAN": 2.57, "HSE06": 2.6, "DD-PBE0": 2.88, "HISS": 3.3, "HSE06, relaxed": 2.66}, "of_which_the_images'_correction_in_r²SCAN_eV": 0.06, "a_lower_form_one_hop_away": {"hop": "from H on metal to a hydroxyl", "barrier_in_r²SCAN_eV": 1.22, "formation_energy_eV": {"r²SCAN": 2.33, "HSE06": 2.23, "DD-PBE0": 2.51, "HISS": 2.98, "HSE06, relaxed": 2.26}}, "formation_energy_at_the_chosen_site,_before_it_settles_eV": {"r²SCAN": 2.55, "HSE06": 2.56, "DD-PBE0": 2.84, "HISS": 3.26, "HSE06, relaxed": 2.62}, "to_add_for_a_free_energy_eV": {"note": "Those two gases can't be in equilibrium together. In H₂, water sets a far lower potential for O, which wasn't calculated."}}, {"charge": "0", "starting_structures": "2, of which 1 gave electrons to the conduction band", "hydrogen_is": "H on metal", "hydrogen": [{"nearest_O_Å": 2.271, "its_metals": "In at 1.82 Å (6 O), In at 2.24 Å (4 O), In at 2.26 Å (5 O)", "Bader_charge_e": -0.44}], "trapped_electrons": {"of_the_highest_filled_level": "In with 4 O has 16% (and gains 0.33 e), In with 4 O has 14% (and gains 0.30 e)", "closest_of_those_metals": "In–In at 3.55 Å, against 3.72 in the perfect film"}, "from_the_chosen_site_Å": 2.31, "film's_change": {"furthest_move": "In by 0.93 Å", "move_over_0.5_Å": "1 In and 6 O", "bonds_broken": "4 In–O and 1 Zn–O", "bonds_made": "4 In–O"}, "trapped_electrons'_Kohn–Sham_level_eV": {"r²SCAN": -0.03, "HSE06": -0.5, "DD-PBE0": -1.11, "HISS": -1.05, "HSE06, relaxed": -0.46}, "formation_energy_eV": {"r²SCAN": 4.88, "HSE06": 4.64, "DD-PBE0": 4.66, "HISS": 4.99, "HSE06, relaxed": 4.65}}, {"charge": "−1", "starting_structures": "53, of which 47 gave electrons to the conduction band and 4 went to another place or bonding", "hydrogen_is": "H on metal", "hydrogen": [{"nearest_O_Å": 2.326, "its_metals": "In at 1.73 Å (6 O), In at 2.19 Å (5 O)", "Bader_charge_e": -0.4}], "trapped_electrons": {"of_the_highest_filled_level": "In with 3 O has 17% (and gains 0.69 e), In with 4 O has 12% (and gains 0.43 e)", "closest_of_those_metals": "In–In at 2.94 Å, against 3.72 in the perfect film"}, "from_the_chosen_site_Å": 2.78, "film's_change": {"furthest_move": "O by 1.20 Å", "move_over_0.5_Å": "3 O and 1 In", "bonds_broken": "2 In–O", "bonds_made": "1 In–O"}, "atoms_within_3.5_Å_xyz": "H 0.00 0.00 0.00; In -0.23 1.20 1.23; In -0.63 -1.57 -1.38; O 0.08 -2.28 0.43; O 0.36 0.10 -2.48; O -2.21 -0.14 -1.29; O -0.11 2.40 -0.98; O 2.19 1.46 0.44; In 1.95 -1.46 1.17; O 0.89 -0.33 2.58; In 1.68 1.57 -1.64; O -1.87 -0.22 2.11; In -1.53 1.60 -2.39; In -3.32 -0.33 0.45", "H's_wavenumbers_cm⁻¹": [1765, 814, 631], "trapped_electrons'_Kohn–Sham_level_eV": {"r²SCAN": -0.43, "HSE06": -1.04, "DD-PBE0": -1.66, "HISS": -1.64, "HSE06, relaxed": -1.05}, "formation_energy_eV": {"r²SCAN": 4.98, "HSE06": 4.6, "DD-PBE0": 4.32, "HISS": 4.6, "HSE06, relaxed": 4.57}, "of_which_the_images'_correction_in_r²SCAN_eV": 0.06, "to_add_for_a_free_energy_eV": {"for its H, against 0.05 bar of H₂": {"100 °C": 0.31}, "note": "Those two gases can't be in equilibrium together. In H₂, water sets a far lower potential for O, which wasn't calculated."}}], "level_(+1/−1)_from_the_conduction_edge_eV": {"r²SCAN": 1.21, "HSE06": 1.0, "DD-PBE0": 0.72, "HISS": 0.65, "HSE06, relaxed": 0.95}, "that_level_with_the_lower_forms_one_hop_away_eV": {"r²SCAN": 1.33, "HSE06": 1.19, "DD-PBE0": 0.9, "HISS": 0.81, "HSE06, relaxed": 1.15}, "stable_charge_at_the_conduction_edge,_before_any_hop": {"r²SCAN": "+1", "HSE06": "+1", "DD-PBE0": "+1", "HISS": "+1", "HSE06, relaxed": "+1"}, "those_methods_agree_on_it": true, "notes": ["At charge +1, it settled outside the places or the bonding that were searched, and the values are for where it went.", "At charge 0, in r²SCAN, HSE06 and relaxed HSE06, the highest filled level lies over the conduction edge or within 0.6 eV of it, so in a larger cell the band may take its electrons."], "note_on_the_runs": "A run of rough relaxations has up to four, with the time of all and the steps of the longest.", "run_times": ["rough r²SCAN relaxations of a search, in our DFT code, 19 runs (174 atoms): 39 to 818 s each on 8 vCPUs (AMD EPYC, Intel Xeon).", "relaxations with a learned potential, and not DFT (174 atoms): 7 s on one shared H100.", "rough r²SCAN relaxations of a search, in our DFT code, 28 runs (174 atoms): 137 to 2,308 s each on 4 vCPUs (AMD EPYC, Intel Xeon).", "r²SCAN relaxation and single point, in our DFT code, 7 runs (174 atoms): 211 to 1,161 s each on 8 vCPUs (AMD EPYC, Intel Xeon).", "single points in HSE06, DD-PBE0, HISS, with the search for lower states, in our DFT code, 4 runs (174 atoms): 41 to 221 s each on one H100.", "HSE06 relaxation and single point, in our DFT code, 4 runs (174 atoms): 23 to 63 s each on one H100.", "r²SCAN force constants by finite differences, in our DFT code, 3 runs (174 atoms): 206 to 299 s each on 8 vCPUs (AMD EPYC).", "the molecule O₂ in each method, in our DFT code (2 atoms): 76 s on one H200.", "the molecule H₂ in each method, in our DFT code (2 atoms): 63 s on one H200.", "single points in HSE06, DD-PBE0, HISS, with the search for lower states, in our DFT code (174 atoms): 1,539 s on 16 vCPUs (Intel Xeon).", "HSE06 relaxation and single point, in our DFT code (174 atoms): 1,966 s on 16 vCPUs (Intel Xeon).", "single points in r²SCAN, HSE06, DD-PBE0, HISS, with the search for lower states, in our DFT code (174 atoms): 3,506 s on 32 vCPUs (AMD EPYC).", "single points in HSE06, with the search for lower states, in our DFT code (174 atoms): 49 s on one H100."]}